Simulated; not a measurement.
{"formula": "Ba3GaI2", "space_group": "C2/m", "property": "magnetic ground state among collinear orders", "method": {"name": "r²SCAN+rVV10", "program": "dft", "known_error": "On oxides and halides that come out as metals without a U in our tests, it told rightly whether a magnet has a net moment or is an antiferromagnet in 25 of 44, and gave moments to 32 of 38 that have no magnetic order. Its competing phases and elements may have used any of our builds. Put on one zero, their energies agreed within 0.13 meV per atom in nine of ten, but about one magnetic run in fifty ended in another state."}, "notes": ["The moments are spins alone, and a site's is that within a sphere whose radius is about 0.4 of its atom's shortest bond.", "A label such as Ba2 counts that element's sites, in the structure's order.", "The values with spin–orbit coupling rest on a further run, with no atom moved and the spins started along c. All the others leave it out.", "Without a U, r²SCAN+rVV10 can turn an insulating oxide or halide with moments into a metal.", "r²SCAN+rVV10 can give a metal moments that are too large, or that the real one lacks, and can choose the wrong order."], "caution": "Some of these results are doubtful; see the notes after them.", "values": {"magnetic_order": "antiferromagnetic", "kind_of_order_is_decided_in_this_method": true, "net_moment_μB_per_formula_unit": 0.0, "site_moments_μB": {"Ba2": [0.05, -0.05], "Ga": [0.3, -0.3]}, "with_spin_orbit": {"sizes_of_spin_moments_μB": {"Ga": 0.3}}, "without_it_on_the_same_k_points": {"sizes_of_spin_moments_μB": {"Ga": 0.3}}, "list_of_orders": [{"order": "the ground state's order (spins opposed in none of the Ga–Ga pairs at 4.89 Å, all at 4.98 Å and all at 8.75 Å)", "energy_meV_per_magnetic_atom": -3.3}, {"order": "spins opposed in half of the Ga–Ga pairs at 4.89 Å, none at 4.98 Å and half at 8.75 Å", "energy_meV_per_magnetic_atom": -2.2}, {"order": "spins opposed in none of the Ga–Ga pairs at 4.89 Å, all at 4.98 Å and none at 8.75 Å", "energy_meV_per_magnetic_atom": -1.4}, {"order": "parallel spins", "energy_meV_per_magnetic_atom": 0}, {"order": "spins opposed in all of the Ga–Ga pairs at 4.89 Å, none at 4.98 Å and half at 8.75 Å", "energy_meV_per_magnetic_atom": 12.7}]}, "structure": {"cell": {"a": 8.467, "b": 14.946, "c": 8.744, "beta": 108.77}, "sites": [["Ba", "4i", 0.2814, 0, 0.7809], ["Ba", "8j", 0.2439, 0.3221, 0.7747], ["Ga", "4g", 0, 0.3309, 0], ["I", "2a", 0, 0, 0], ["I", "2d", 0, 0.5, 0.5], ["I", "4h", 0, 0.155, 0.5]], "relaxed_in": "r²SCAN+rVV10", "starting_structure": "a calculated one from the Alexandria database"}, "ground_state": {"method": "r²SCAN+rVV10", "program": "dft", "energy_above_hull_meV_per_atom": 39}, "notes_on_the_results": {"notes": ["By their coarse meshes of k-points, the list's energies can be several meV off.", "Spins are parallel out to 4.88 Å, and opposed in all of the Ga–Ga pairs at 5.05 Å.", "This is the lowest state found from 12 collinear starts. The list's distances and energies, per Ga, are from rougher runs with fewer k-points, on the structure relaxed from parallel spins. With the two compared states relaxed and with the full k-points, this state lies 7.0 meV per Ga below parallel spins. The list leaves out further states, from +6.2 up."]}}